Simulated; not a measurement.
{"formula": "CoAuAl2", "space_group": "P4/mmm", "property": "plasma frequency and Fermi velocity", "method": {"name": "r²SCAN", "program": "The DFT code and BoltzTraP2 26.3.1", "known_error": "In our tests on 28 metals, its plasma frequencies missed the measured ones by 13% in the median and were mostly too high, most of all in the magnets Fe and FeSn, at 1.7 and 2.6 times the measured."}, "notes": ["BoltzTraP2 interpolated the bands from 2976 irreducible k-points. The sums over the Fermi surface are at 300 K, without spin–orbit coupling. The plasma frequency is Drude's, unscreened. All electrons are taken to have one mean free path λ, which isn't calculated. Correlations that make electrons heavier are left out.", "These are the figures of the magnetic order that is given, and can change much with that order.", "The remaining notes are on the crystal's structure and ground state.", "r²SCAN puts the magnetic metals Cr, Fe and Co too low in energy beside many of their compounds, so one that has been made can seem unstable, most of all where that element is among its competing phases.", "r²SCAN can give a metal moments that are too large, or that the real one lacks, and can choose the wrong order."], "values": {"plasma_frequency_eV": 5.71, "rms_fermi_velocity_1e5_m_per_s": 9.93, "resistivity_times_mean_free_path_1e-16_ohm_m2": 15.4, "lowest_plasma_frequency_eV": 3.48, "highest_plasma_frequency_eV": 6.54, "resistivity_times_mean_free_path_along_best_axis_1e-16_ohm_m2": 12.0, "resistivity_times_mean_free_path_along_worst_axis_1e-16_ohm_m2": 35.3}, "structure": {"cell": {"a": 3.023, "c": 6.007}, "sites": [["Co", "1a", 0, 0, 0], ["Au", "1b", 0, 0, 0.5], ["Al", "2h", 0.5, 0.5, 0.2192]], "relaxed_in": "r²SCAN", "starting_structure": "a calculated one from the Alexandria database"}, "ground_state": {"method": "r²SCAN", "program": "dft", "energy_above_hull_meV_per_atom": 60, "magnetic_order": "antiferromagnetic"}, "notes_on_the_results": {"notes": ["The plasma frequency is 6.54 eV in the ab plane and 3.48 along c, with a root mean square of 5.71. On their own k-mesh, these sums have 0.17 states per eV and atom at the Fermi level.", "The resistivity times λ is 12.0 × 10⁻¹⁶ Ω m² in the ab plane and 35.3 along c, with a harmonic mean of 15.4.", "The remaining notes are on the crystal's structure and ground state.", "The crystal's relaxation began in space group Pmma with 8 atoms in the primitive cell, and ended within 0.03 Å of the higher symmetry of space group P4/mmm."]}, "run_times": {"this_property": ["r²SCAN single point with band energies, 12 runs (8 atoms, 768 k-points, spin-polarised): from 10 s (bands at 180 k-points) to 47 s (bands at 320 k-points) on 16 vCPUs, summing to 4.1 min.", "BoltzTraP2, band interpolation and Boltzmann transport, 5 runs (8 atoms, 8 bands): from 12 s (84 irreducible k-points) to 84 s (2,976 irreducible k-points) on 4 vCPUs (AMD EPYC), summing to 2.5 min.", "Together these used 76 vCPU-minutes."]}}